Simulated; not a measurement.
{"formula": "TaCoB3", "space_group": "Cmcm", "property": "relaxed structure and formation energy", "method": {"name": "r²SCAN", "program": "dft", "known_error": "On alloys and other crystals with few anions or none in our tests, it missed measured formation enthalpies by 0.05 eV per atom and volumes by 1.5% on average. Its competing phases and elements may have used one too. Put on one zero, their energies agreed within 0.13 meV per atom in nine of ten, but about one magnetic run in fifty ended in another state."}, "notes": ["A learned potential took the relaxation's first steps, and DFT finished it. No distortion of lower symmetry was looked for, except any that an order of spins or orbitals brings, so the crystal may be unstable against one.", "The values with spin–orbit coupling rest on a further run, with no atom moved. All the others leave it out.", "The hull is built from a list of measured and predicted phases of these elements, in the same method. Most of those were relaxed by a learned potential and then loosely by DFT, which in a few left the potential's cell as it was.", "In our tests the cohesive energies of 22 transition metals missed by 0.4 eV per atom on average, and a compound carries its elements' errors in proportion.", "The states at the Fermi level are averaged over about 0.1 eV.", "A label such as B1 counts that element's sites, in the structure's order.", "The formation energy is relative to bcc Ta, ferromagnetic fcc Co (lower in r²SCAN than its usual form) and α-rhombohedral B.", "Our list of phases has no other structure of this formula, so none was compared.", "r²SCAN puts the magnetic metals Cr, Fe and Co too low in energy beside many of their compounds, so one that has been made can seem unstable, most of all where that element is among its competing phases. In our tests, the formation energies of CoSb, Co₂P, Zr₂Co, HfCo₂, FeGe, FeSi and Cr₃Si lay about 0.1 to 0.2 eV per atom above measured ones, but those of Pt's alloys with Cr or Fe (CrPt₃, FePt, FePt₃ and Fe₃Pt) lay about as far below."], "structure": {"cell": {"a": 3.178, "b": 17.725, "c": 3.053}, "sites": [["Ta", "4c", 0, 0.077, 0.25], ["Co", "4c", 0, 0.7947, 0.25], ["B", "4c", 0, 0.3701, 0.25], ["B", "4c", 0, 0.4743, 0.25], ["B", "4c", 0, 0.6824, 0.25]], "relaxed_in": "r²SCAN", "before_relaxation": {"source": "a calculated one from the Alexandria database", "space_group": "Cmcm", "cell": {"a": 3.204, "b": 17.829, "c": 3.065}, "sites": [["Ta", "4c", 0, 0.0768, 0.25], ["Co", "4c", 0, 0.7948, 0.25], ["B", "4c", 0, 0.3703, 0.25], ["B", "4c", 0, 0.4744, 0.25], ["B", "4c", 0, 0.6818, 0.25]]}}, "values": {"formation_energy_eV_per_atom": -0.546, "energy_above_hull_meV_per_atom": 25, "cohesive_energy_eV_per_atom": 6.8, "band_gap_eV": 0.0, "states_at_fermi_level_per_eV_per_atom": 0.24, "unenhanced_sommerfeld_coefficient_mJ_per_K2_per_mol_of_atoms": 0.56, "density_g_per_cm3": 10.52, "volume_Å3_per_atom": 8.6, "magnetic_order": "none", "formation_energy_with_spin_orbit_eV_per_atom": -0.542, "band_gap_with_spin_orbit_eV": 0.0, "states_at_fermi_level_with_spin_orbit_per_eV_per_atom": 0.24, "dimensions_of_bonding": 3, "is_polar": false, "nearest_neighbours_Å": {"B–B": 1.78, "Co–B": 1.99, "Ta–B": 2.38}, "neighbours": {"Ta": "12 B at 2.38 to 2.45 Å, 2 Co at 2.74 Å and 6 Ta (2 at 3.05, 2 at 3.13 and 2 at 3.18 Å)", "Co": "7 B (1 at 1.99, 2 at 2.08 and 4 at 2.24 Å), 4 Co at 2.71 Å and 2 Ta at 2.74 Å", "B1": "3 B (2 at 1.79 and 1 at 1.85 Å), 2 Co at 2.08 Å and 4 Ta at 2.39 Å", "B2": "3 B (2 at 1.78 and 1 at 1.85 Å) and 6 Ta (4 at 2.38 and 2 at 2.42 Å)", "B3": "2 B at 1.79 Å (117° apart), 5 Co (1 at 1.99 and 4 at 2.24 Å) and 2 Ta at 2.45 Å"}, "lowest_mixture_of_other_formulas": [{"formula": "Ta5B12", "space_group": "R-3m", "share_of_atoms": 0.486, "formation_energy_eV_per_atom": -0.711, "structure_is_from": "our own calculations"}, {"formula": "CoB", "space_group": "Pnma", "share_of_atoms": 0.286, "formation_energy_eV_per_atom": -0.287, "structure_is_from": "the Materials Project"}, {"formula": "TaCoB2", "space_group": "Pnma", "share_of_atoms": 0.229, "formation_energy_eV_per_atom": -0.63, "structure_is_from": "our own calculations"}], "energy_above_that_mixture_meV_per_atom": 25}, "notes_on_the_results": {"notes": ["The relaxed crystal is itself among the listed phases, one built by analogy with a form of VCoB₃.", "No lower state came from starting with parallel or opposed spins.", "Its electrons could fill whole bands, but these overlap the next by at least 1.24 eV."]}, "run_times": {"relaxation_and_ground_state": ["The learned potential PET-OMat, first guess at the structure, which DFT may not use (10 atoms): 8 s on 4 vCPUs (AMD EPYC).", "r²SCAN single point, 9 runs (10 atoms): from 8 s (100 k-points, spin-polarised) to 21 s (384 k-points, spin-polarised, light settings) on 4 vCPUs (AMD EPYC), summing to 1.9 min.", "r²SCAN single point, 4 runs (20 atoms, spin-polarised, light settings): from 12 s (192 k-points) to 16 s (240 k-points) on 16 vCPUs (AMD EPYC), summing to 58 s.", "r²SCAN relaxation (10 atoms, 480 k-points, 6 steps): 12 s on 16 vCPUs (AMD EPYC).", "r²SCAN single point with band energies (10 atoms, 528 k-points, bands at 418 k-points): 7 s on 16 vCPUs (AMD EPYC).", "r²SCAN single point with density of states (10 atoms, 270 k-points, 2,160-point k-mesh for the density of states): 12 s on 16 vCPUs (AMD EPYC).", "r²SCAN+SOC single point with density of states (10 atoms, 270 k-points, 2,160-point k-mesh for the density of states): 19 s on 16 vCPUs (AMD EPYC).", "Together these used 37 vCPU-minutes."]}}